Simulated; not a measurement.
{"formula": "Y3MgIr3Zn2", "space_group": "Amm2", "property": "Bader charges", "method": {"name": "r²SCAN, with Bader's analysis of the density", "program": "our DFT code", "known_error": "In our tests on over 100 crystals, our DFT code's and VASP's mean charges of an element differed by 0.01 e in the median, and by about 0.3 e at most, in perchlorates, where our DFT code's match a calculation with all the electrons."}, "notes": ["Sites are numbered by element in the order of the structure's list, and are given only where an element's atoms differ by 0.05 e or more.", "A Bader charge is not an oxidation state: in a salt it's usually smaller, and in an alloy it also counts how the atoms share the space.", "Our own script averages the atoms' charges, and gives any maximum of the density on a bond between two like atoms of a non-metal or metalloid to those atoms.", "Electrons between the atoms, as in an electride, count as an atom's unless the density has a maximum there.", "The values leave out spin–orbit coupling."], "structure": {"cell": {"a": 3.977, "b": 12.317, "c": 7.119}, "sites": [["Y", "2a", 0, 0, 0], ["Y", "4d", 0, 0.2087, 0.396], ["Mg", "2b", 0.5, 0, 0.3606], ["Ir", "2a", 0, 0, 0.6085], ["Ir", "4e", 0.5, 0.1671, 0.1], ["Zn", "4e", 0.5, 0.1233, 0.7188]], "relaxed_in": "r²SCAN", "starting_structure": "a calculated one from the Open Quantum Materials Database"}, "values": {"mean_charges_e": {"Y": 1.68, "Mg": 1.5, "Ir": -2.2, "Zn": 0.02}, "charges_of_unlike_sites_e": {"Ir1": -2.16, "Ir2": -2.22}, "mean_basin_volumes_Å3": {"Y": 15.0, "Mg": 6.3, "Ir": 30.5, "Zn": 15.7}}, "ground_state": {"method": "r²SCAN", "program": "our DFT code", "energy_above_hull_meV_per_atom": 13, "magnetic_order": "none"}, "run_times": {"this_property": ["Our DFT code, r²SCAN single point with Bader charges (9 atoms, 528 k-points): 48 s on 4 vCPUs (AMD EPYC)."]}}